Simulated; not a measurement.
{"formula": "VNiPd14", "space_group": "P4/mmm", "property": "magnetic ground state among collinear orders", "method": {"name": "r²SCAN", "program": "dft", "known_error": "On metals of V to Ni other than oxides and halides in our tests, it told rightly whether a magnet has a net moment or is an antiferromagnet in 82 of 96, made strong magnets' net moments 14% too large on average, and gave moments to 13 of 22 that have no magnetic order. Its competing phases and elements may have used any of our builds. Put on one zero, their energies agreed within 0.13 meV per atom in nine of ten, but about one magnetic run in fifty ended in another state."}, "notes": ["The moments are spins alone, and a site's is that within a sphere whose radius is about 0.4 of its atom's shortest bond.", "A label such as Pd1 counts that element's sites, in the structure's order.", "Moments that are too large can reverse the polarisation's sign, as they do in iron.", "In our tests r²SCAN made most magnetic metals' net moments too large, a few by over half. A weak moment can be several times too large, and even a large one may not be real."], "caution": "Some of these results are doubtful; see the notes after them.", "structure": {"cell": {"a": 5.493, "c": 7.742}, "sites": [["V", "1a", 0, 0, 0], ["Ni", "1c", 0.5, 0.5, 0], ["Pd", "1b", 0, 0, 0.5], ["Pd", "1d", 0.5, 0.5, 0.5], ["Pd", "2e", 0, 0.5, 0.5], ["Pd", "2f", 0, 0.5, 0], ["Pd", "8r", 0.2495, 0.2495, 0.241]], "relaxed_in": "r²SCAN", "starting_structure": "a calculated one from the Alexandria database"}, "values": {"magnetic_order": "ferrimagnetic", "kind_of_order_is_decided_in_this_method": true, "net_moment_μB_per_formula_unit": 2.0, "magnetisation_T": 0.1, "site_moments_μB": {"V": -1.6, "Ni": 1.09, "Pd1": 0.09, "Pd2": 0.15, "Pd3": 0.25, "Pd4": 0.23, "Pd5": 0.22}, "list_of_orders": [{"order": "the ground state's order (spins opposed in all of the Ni–V pairs at 3.88 Å, none of the V–V pairs at 5.49 Å and none at 7.74 Å)", "energy_meV_per_magnetic_atom": 0}, {"order": "spins opposed in half of the Ni–V pairs at 3.88 Å, half of the V–V pairs at 5.49 Å and none at 7.74 Å", "energy_meV_per_magnetic_atom": 24}, {"order": "spins opposed in half of the Ni–V pairs at 3.88 Å, half of the V–V pairs at 5.49 Å and all at 7.74 Å", "energy_meV_per_magnetic_atom": 33}]}, "ground_state": {"method": "r²SCAN", "program": "dft", "energy_above_hull_meV_per_atom": 21}, "notes_on_the_results": {"notes": ["By their coarse meshes of k-points, the list's energies can be several meV off.", "The polarisation is averaged over about 0.1 eV, and is negative since it favours the minority spin.", "Spins are opposed in all of the Ni–V pairs at 3.88 Å and in none of the Ni–Ni pairs at 5.49 Å.", "This is the lowest state found from ten collinear starts. The list's distances and energies, per V or Ni atom, are from rougher runs with fewer k-points, on the structure relaxed from parallel spins. Some spins of a parallel start turned over by themselves, so there is no relaxed parallel state to compare with. The list leaves out further states, from +40 up."]}}